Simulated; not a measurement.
{"formula": "BaZrTeO6", "space_group": "P-31c", "property": "lattice thermal conductivity", "of": {"temperature_K": 600}, "method": {"name": "the phonons' Boltzmann equation with three-phonon, four-phonon and isotope scattering, and wave-like tunnelling between branches, on forces from r²SCAN", "program": "The DFT code, phono3py 4.13 and FourPhonon 1.3, with our own scripts for the force constants", "known_error": "In our test of r²SCAN near 300 K on 44 crystals that are bonded in three dimensions, it lay typically 13% above single crystals' measured values and 50% above polycrystals', and one in ten was off by a factor of 2."}, "notes": ["The crystal is taken as perfectly ordered, and any mixing of its elements on one kind of site, as in a solid solution, would usually lower the conductivity, and greatly if their masses differ widely.", "The conductivity is a mean over directions, for the perfect lattice as it is at 0 K, whether or not that survives to this temperature.", "The force constants were fitted to the forces in 78 randomly displaced supercells, with Born charges found by perturbation theory with r²SCAN.", "The strongest bonds set the cubic forces' share, which says little of a loosely held atom.", "The carriers' medians are weighted by the heat that each mode carries, and that of the free path needn't be the product of the other two. These medians follow whichever modes still carry the heat, so more scattering can raise them.", "Branches are counted from the lowest at each wavevector.", "The phonons' mesh has 405 wavevectors, and a listed mode's share of the heat is that of all its equivalent wavevectors together. The modes nearest Γ also stand for the longer waves that the mesh misses, so their shares, and those of the lowest frequencies, depend on the mesh.", "Tunnelling between branches is in the conductivity, and is left out of the shares of the heat and of the medians.", "Wavevectors q are in the reciprocal axes of the conventional cell.", "The values leave out spin–orbit coupling.", "The remaining notes are on the crystal's structure and ground state.", "The gap in r²SCAN is typically 20 to 30% too narrow, by our tests."], "caution": "Some of these results are doubtful; see the notes after them.", "values": {"conductivity_W_per_m_K": 2.1, "conductivity_by_axis_W_per_m_K": {"a": 2.4, "b": 2.4, "c": 1.4}, "isotopically_pure_conductivity_W_per_m_K": 2.1, "conductivity_in_100_nm_grains_W_per_m_K": 1.8, "conductivity_by_axis_within_one_100_nm_grain_W_per_m_K": {"a": 2.1, "b": 2.1, "c": 1.2}, "frequency_below_which_heat_is_carried_in_100_nm_grains_cm-1": {"50%": 62, "90%": 262}, "percent_of_heat_by_the_lowest_three_branches_in_100_nm_grains": 47, "lattice_thermal_diffusivity_mm2_per_s": 0.87, "isochoric_heat_capacity_MJ_per_m3_K": 2.36, "heat_carriers": {"median_free_path_nm": 7.8, "median_speed_km_per_s": 2.5, "median_lifetime_ps": 3.6, "percent_of_heat_capacity_that_carries_half_the_heat": 2.2}, "frequency_below_which_heat_is_carried_cm-1": {"50%": 59, "90%": 253}, "percent_of_heat_by_frequency_cm-1": {"0 to 50": 38, "50 to 100": 37, "100 to 150": 8, "150 to 200": 4, "200 to 250": 3, "250 to 300": 5, "300 to 350": 1, "over 350": 5}, "percent_of_heat_by_branch": {"1": 15, "2": 17, "3": 21, "4": 8, "5": 7, "6": 4, "7 to 54": 29}, "modes_that_carry_the_most_heat": [{"branch": 3, "at": "q = (1/9, 0, 0)", "equivalent_wavevectors": 6, "frequency_cm-1": 47, "speed_km_per_s": 5.7, "lifetime_ps": 7.5, "percent_of_heat": 5.9}, {"branch": 3, "at": "q = (1/9, 0, 1/5)", "equivalent_wavevectors": 12, "frequency_cm-1": 52, "speed_km_per_s": 5.0, "lifetime_ps": 4.4, "percent_of_heat": 4.2}, {"branch": 3, "at": "q = (0, 0, 1/5)", "equivalent_wavevectors": 2, "frequency_cm-1": 25, "speed_km_per_s": 4.1, "lifetime_ps": 38, "percent_of_heat": 3.9}, {"branch": 1, "at": "q = (1/9, 0, 1/5)", "equivalent_wavevectors": 12, "frequency_cm-1": 25, "speed_km_per_s": 2.8, "lifetime_ps": 12, "percent_of_heat": 3.5}, {"branch": 2, "at": "q = (1/9, 0, 1/5)", "equivalent_wavevectors": 12, "frequency_cm-1": 27, "speed_km_per_s": 3.0, "lifetime_ps": 9.8, "percent_of_heat": 3.5}, {"branch": 5, "at": "q = (1/9, 0, 2/5)", "equivalent_wavevectors": 12, "frequency_cm-1": 62, "speed_km_per_s": 4.0, "lifetime_ps": 3.8, "percent_of_heat": 1.9}, {"branch": 2, "at": "q = (1/9, 0, 0)", "equivalent_wavevectors": 6, "frequency_cm-1": 25, "speed_km_per_s": 3.2, "lifetime_ps": 7.0, "percent_of_heat": 1.7}, {"branch": 2, "at": "q = (1/9, 0, 2/5)", "equivalent_wavevectors": 12, "frequency_cm-1": 39, "speed_km_per_s": 2.6, "lifetime_ps": 7.6, "percent_of_heat": 1.6}], "heat_capacity_weighted_anharmonic_linewidth_percent_of_frequency": 3.3, "cubic_forces_at_classical_thermal_displacements_percent_of_harmonic": 20, "four_phonon_percent_of_heat_carrying_phonons_scattering": 14, "tunnelling_percent_of_conductivity": 17}, "structure": {"cell": {"a": 5.452, "c": 11.33}, "sites": [["Ba", "2b", 0, 0, 0], ["Zr", "2c", "1/3", "2/3", 0.25], ["Te", "2d", "2/3", "1/3", 0.25], ["O", "12i", 0.0236, 0.3977, 0.6527]], "relaxed_in": "r²SCAN", "starting_structure": "a calculated one from the Alexandria database"}, "ground_state": {"method": "r²SCAN", "program": "dft", "energy_above_hull_meV_per_atom": 12, "magnetic_order": "none"}, "notes_on_the_results": {"notes": ["The conductivity would be 14% higher without four-phonon scattering, and unchanged in the relaxation-time approximation.", "Our own correction for the longest sound waves, which phono3py's mesh samples poorly, gives 8% of the conductivity.", "The grains' walls are taken to scatter every phonon. The conductivity in grains includes 0.35 W/(m K) of tunnelling, which was calculated again with the walls' scattering added to the modes' widths. The values by axis within one grain include tunnelling.", "Tunnelling isn't calculated again for the mean values without four-phonon scattering and with one isotope of each element, but is held at 0.34 W/(m K).", "By the fitted force constants, the lowest optical mode at Γ is 59 cm⁻¹, moving the atoms mostly perpendicular to c, with 41% of its kinetic energy on Te, 30% on O and 29% on Zr; and the lowest mode of the waves that double the cell, at M, is 20 cm⁻¹, moving the atoms mostly perpendicular to c, with 58% of its kinetic energy on Ba, 20% on Zr and 14% on O. Under 40 cm⁻¹ the fit can be off by tens of cm⁻¹, and can hide a weak instability. A mode can be low because its atoms are heavy, so these shares needn't show which atom is held most loosely.", "A separate calculation of its harmonic spectrum, by frozen waves, found no imaginary mode at its own wavevectors."]}, "run_times": {"this_property": ["Drawing of randomly displaced supercells: 2 s on 4 vCPUs (AMD EPYC).", "r²SCAN single point, 72 runs: from 8 s (90 atoms, 2 k-points) to 27 s (90 atoms, 2×2×2 k-mesh) on 16 vCPUs (AMD EPYC), summing to 14 min.", "r²SCAN single point, 10 runs (54 atoms): from 20 s (3 k-points) to 34 s (4 k-points) on 4 vCPUs, summing to 4.0 min.", "r²SCAN DFPT permittivity and Born charges with their ground state (18 atoms, 48 k-points, further k-points of its own for the field's response): 13 s on 16 vCPUs (AMD EPYC).", "phono3py and FourPhonon, phonon Boltzmann transport with three-phonon scattering and randomly sampled four-phonon processes, after a fit of force constants to given forces (18 atoms, 405 three-phonon q-points): 3.4 min on 16 vCPUs (AMD EPYC).", "Together these used 5.0 vCPU-hours."]}}